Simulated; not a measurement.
{"formula": "Pd5AgAl6", "space_group": "P2/m", "property": "plasma frequency and Fermi velocity", "method": {"name": "r²SCAN", "program": "The DFT code and BoltzTraP2 26.3.1", "known_error": "In our tests on 28 metals, its plasma frequencies missed the measured ones by 13% in the median and were mostly too high, most of all in the magnets Fe and FeSn, at 1.7 and 2.6 times the measured."}, "notes": ["BoltzTraP2 interpolated the bands from 2368 irreducible k-points. The sums over the Fermi surface are at 300 K, without spin–orbit coupling. The plasma frequency is Drude's, unscreened. All electrons are taken to have one mean free path λ, which isn't calculated. Correlations that make electrons heavier are left out."], "values": {"plasma_frequency_eV": 7.29, "rms_fermi_velocity_1e5_m_per_s": 10.5, "resistivity_times_mean_free_path_1e-16_ohm_m2": 9.98, "lowest_plasma_frequency_eV": 7.08, "highest_plasma_frequency_eV": 7.58, "resistivity_times_mean_free_path_along_best_axis_1e-16_ohm_m2": 9.43, "resistivity_times_mean_free_path_along_worst_axis_1e-16_ohm_m2": 10.5}, "structure": {"cell": {"a": 4.334, "b": 6.144, "c": 6.866, "beta": 108.15}, "sites": [["Pd", "1a", 0, 0, 0], ["Pd", "2m", 0.3346, 0, 0.6695], ["Pd", "2n", 0.3344, 0.5, 0.6695], ["Ag", "1b", 0, 0.5, 0], ["Al", "2j", 0.5, 0.2418, 0], ["Al", "4o", 0.1708, 0.2465, 0.341]], "relaxed_in": "r²SCAN", "starting_structure": "a calculated one from the Alexandria database"}, "ground_state": {"method": "r²SCAN", "program": "dft", "energy_above_hull_meV_per_atom": 49, "magnetic_order": "none"}, "notes_on_the_results": {"notes": ["The plasma frequency is 7.58 eV along a, 7.21 along b and 7.08 normal to the ab plane, with a root mean square of 7.29. On their own k-mesh, these sums have 0.27 states per eV and atom at the Fermi level.", "The resistivity times λ is 9.43 × 10⁻¹⁶ Ω m² along a, 10.1 along b and 10.5 normal to the ab plane, with a harmonic mean of 9.98.", "The remaining notes are on the crystal's structure and ground state.", "The crystal's structure is within 0.1 Å of space group Cmmm."]}, "run_times": {"this_property": ["r²SCAN single point with band energies, 8 runs (12 atoms, 270 k-points): from 10 s (bands at 135 k-points) to 26 s (bands at 1,184 k-points) on 16 vCPUs (AMD EPYC), summing to 2.4 min.", "BoltzTraP2, band interpolation and Boltzmann transport, 4 runs (12 atoms, 6 bands): from 10 s (896 irreducible k-points) to 39 s (2,368 irreducible k-points) on 4 vCPUs (AMD EPYC), summing to 74 s.", "Together these used 43 vCPU-minutes."]}}